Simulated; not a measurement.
{"formula": "RbFe2Cl8", "space_group": "C2/m", "property": "magnetic ground state among collinear orders", "method": {"name": "r²SCAN+U+rVV10 (U = 2.5 eV on Fe)", "program": "dft", "known_error": "On oxides and halides with a U in our tests, it told rightly whether a magnet has a net moment or is an antiferromagnet in 158 of 184, missed measured ordered moments by 0.3 μB on average, and gave an order to 10 of 11 that really have none. Its competing phases and elements may have used any of our builds. Put on one zero, their energies agreed within 0.13 meV per atom in nine of ten, but about one magnetic run in fifty ended in another state."}, "notes": ["The moments are spins alone, and a site's is that within a sphere whose radius is about 0.4 of its atom's shortest bond.", "A label such as Cl1 counts that element's sites, in the structure's order."], "caution": "Some of these results are doubtful; see the notes after them.", "structure": {"cell": {"a": 13.062, "b": 6.225, "c": 8.411, "beta": 111.8}, "sites": [["Rb", "2a", 0, 0, 0], ["Fe", "4i", 0.2018, 0, 0.674], ["Cl", "4i", 0.1773, 0, 0.4031], ["Cl", "4i", 0.3767, 0, 0.8391], ["Cl", "8j", 0.1132, 0.2624, 0.7436]], "relaxed_in": "r²SCAN+U+rVV10 (U = 2.5 eV on Fe)", "starting_structure": "a calculated one from the Alexandria database"}, "values": {"magnetic_order": "antiferromagnetic", "kind_of_order_is_decided_in_this_method": true, "net_moment_μB_per_formula_unit": 0.0, "site_moments_μB": {"Fe": [3.82, -3.82], "Cl1": [0.14, -0.14], "Cl2": [0.14, -0.14]}, "list_of_orders": [{"order": "the ground state's order (spins opposed in all of the Fe–Fe pairs at 4.75 Å, all at 4.99 Å and all at 6.02 Å)", "energy_meV_per_magnetic_atom": -7.9}, {"order": "spins opposed in all of the Fe–Fe pairs at 4.75 Å, none at 4.99 Å and none at 6.02 Å", "energy_meV_per_magnetic_atom": -7.5}, {"order": "spins opposed in all of the Fe–Fe pairs at 4.75 Å, none at 4.99 Å and all at 6.02 Å", "energy_meV_per_magnetic_atom": -6.0}, {"order": "spins opposed in none of the Fe–Fe pairs at 4.75 Å, all at 4.99 Å and none at 6.02 Å", "energy_meV_per_magnetic_atom": -5.6}, {"order": "parallel spins", "energy_meV_per_magnetic_atom": 0}]}, "ground_state": {"method": "r²SCAN+U+rVV10", "program": "dft", "energy_above_hull_meV_per_atom": 98}, "notes_on_the_results": {"notes": ["By their coarse meshes of k-points, the list's energies can be several meV off.", "Spins are opposed in all of the Fe–Fe pairs at 4.75 Å and in all at 4.99 Å. The spins form alternating (001) layers, 2.7 to 5.1 Å apart.", "This is the lowest state found from 17 collinear starts. The list's distances and energies, per Fe, are from rougher runs with fewer k-points, on the structure relaxed from parallel spins. With the full k-points, and relaxed only where that promised a gain, this state lies 6.4 meV per Fe below parallel spins. Relaxing this order promised next to no gain, so its structure is the one to which the parallel start relaxed. The list leaves out further states, from −4.5 up.", "The electrons with a U may settle in several states, and this is the lowest that a search found in this cell.", "The ground state's Fermi level lies about 0.6 eV below a gap of about 1.9 eV, with 1 hole between them for every 11 atoms.", "The crystal comes out as a metal with its U, which suits insulators: a U favours moments, and an order of charges or orbitals that would open a gap can be missed."]}}